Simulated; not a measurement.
{"formula": "La3SbO3", "space_group": "C2/m", "property": "self-trapping of a carrier as a small polaron", "of": {"carrier": "electron"}, "method": {"name": "r²SCAN supercell at one k-point, searched from several distortions in PBEsol, with the carrier's self-interaction avoided by taking its energy from an orbital of the distorted, neutral cell and its forces from a run with a twentieth of it, and corrected for the cell's size", "program": "VASP 6.6.1, with our DFT code for the permittivities, and pydefect 0.10.1 for the correction", "known_error": "In 34 cases in oxides and halides, of which only three were free holes, it agreed with measurement on whether a carrier traps itself."}, "notes": ["The values leave out spin–orbit coupling."], "caution": "Some of these results are doubtful; see the notes after them.", "structure": {"cell": {"a": 13.893, "b": 4.123, "c": 12.379, "beta": 118.66}, "sites": [["La", "4i", 0.1192, 0, 0.4442], ["La", "4i", 0.1279, 0, 0.8989], ["La", "4i", 0.3462, 0, 0.7933], ["Sb", "4i", 0.377, 0, 0.317], ["O", "4i", 0.064, 0, 0.2024], ["O", "4i", 0.3104, 0, 0.589], ["O", "4i", 0.3392, 0, 0.9883]], "relaxed_in": "r²SCAN", "starting_structure": "a measured one from the Crystallography Open Database"}, "values": {"trapping_energy_eV": null}, "ground_state": {"method": "r²SCAN", "program": "our DFT code", "energy_above_hull_meV_per_atom": 0, "magnetic_order": "none"}, "notes_on_the_results": {"notes": ["The supercell has 70 atoms, and its images lie 12.4 Å apart. In that cell, at one mean-value k-point, away from Γ, VASP relaxed four starting distortions with PBEsol, and then with r²SCAN the two lowest that stayed localised. In r²SCAN, at that k-point, the undistorted cell's lowest empty orbital is 85% on La and 12% on O, counting only what lies within spheres about the atoms, which would miss much of it if it is s-like. The electron's level is the energy of the lowest empty orbital of the distorted, neutral cell.", "Self-trapping energy: not settled, since from one starting structure its level reached the other band edge, which a semilocal gap puts too near, and the method can't follow it there.", "In the lowest localised structure that was reached in r²SCAN, by a relaxation that didn't finish, the electron gains 0.42 eV over a free one at the conduction-band bottom, and its level lies 1.11 eV below that edge. That energy includes anything that the crystal would gain by the same distortion without the electron. These numbers, and the structure below, are only for information and may be wrong.", "17% of its orbital is on one La, with 37% in all on four more La, up to 5.1 Å away. The first La's 4 bonds to O, of 2.34 to 2.59 Å, change by between −0.01 and +0.13 Å, and its 2 bonds to Sb, of 3.35 Å, lengthen by 0.03 Å.", "These energies already include pydefect's correction for the cell's small size, mostly for the ions' polarisation beyond it. It lowers the electron's energy by 0.17 eV and deepens its level by 0.32 eV, but those parts depend on the supercell. The correction uses a high-frequency permittivity of 6.6 to 10.1 by axis, and a static permittivity of 23 to 31 by axis.", "The remaining notes are on the crystal's structure and ground state.", "At its size, the gap in r²SCAN is typically 20 to 40% too narrow, by our tests, and can be under half the real one."]}, "run_times": {"this_property": ["Our DFT code, r²SCAN DFPT Γ-point phonons, permittivity and Born charges with their ground state (14 atoms, 80 k-points, 405-point k-mesh for the density and further k-points of its own for the field's response): 3.0 min on 16 vCPUs (AMD EPYC).", "pydefect, finite-size charge corrections, 5 runs: 2 s each on 4 vCPUs, summing to 10 s."]}}